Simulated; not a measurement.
{"title": "CF₃• taking H from (*Si)₂(*SiH)SiH, on Si(100)-(2×1), with one H on each dimer atom", "sort": "abstraction by a radical", "process": "chemical etching, by neutral molecules or atoms in a vacuum, with no ions, light or solvent", "equation": "(*Si)₂(*SiH)SiH + CF₃(g) → (*Si)₂(*SiH)Si• + CHF₃(g)", "notation": "A star marks an atom that is bound to the rest of the solid, a dot a dangling bond, and (g) one molecule or atom in the gas.", "surface": "Si(100)-(2×1), with one H on each dimer atom.", "molecules": ["CF₃, trifluoromethyl radical"], "series": [{"series": "A radical takes an atom from the surface (the surface: Si(100)-(2×1), with one H on each dimer atom; the site: 1; the bond: to H; the atom's end groups: H; the atom's bonds to the solid: 3)", "what_changes": "the etchant", "here": "CF₃"}, {"series": "A radical takes an atom from the surface (the etchant: CF₃; the atom's end groups: H; the atom's bonds to the solid: 3; the kind of bond: an end group's)", "what_changes": "the surface and its site", "here": "Si(100)-(2×1), with one H on each dimer atom; site 1; (*Si)₂(*SiH)SiH; bond to H"}], "method": {"slab": "The slab was cut from the bulk crystal, with 7 atomic layers and an H-capped back. The lowest 2 layers and their H are held. For this record DFT relaxed all but the 32 held atoms of the slab's 80 (Si₅₆H₂₄), in a periodic cell of 10.87 by 10.87 Å at 90° (1.18 nm²) that is 27.5 Å high. The cell's sides and the held atoms' places were set beforehand, with our DFT code, another plane-wave PAW code.", "dft": "Plane-wave PAW DFT in VASP 6.6.1, with a cutoff of 500 eV, a 2×2 mesh of k-points shifted from Γ by 0.5 and 0.5 of a step, Gaussian smearing of 0.01 eV and a dipole correction. Each gas is one molecule in a box, at the same cutoff. The PAW datasets are VASP's C_GW_new, F_GW_new, H_GW and Si, whose projectors are applied in real space on slabs. Structures were converged on r²SCAN+rVV10's own forces, to 0.03 eV/Å unless a doubt says otherwise, by our optimiser, in which a learned potential only chooses the next point. Each energy is then a single point from a fresh start, with its total moment held at a whole number. Where a closed shell on a slab had orbitals that polarise easily, or a narrow gap, a start with opposed moments was tried too, and a triplet if that won, if the gap was narrow or, in r²SCAN+rVV10, if one atom had filled and empty levels close together. A molecule with a small gap was tried at other total moments. Other methods began from r²SCAN+rVV10's moments, and on a slab kept an open shell's total. The lowest state is given, and that search can miss a lower one. The values in HSE06-D3(BJ), rev-vdW-DF2 and RPBE are such single points on r²SCAN+rVV10's structures, and not those methods' own minima or saddles. RPBE has no dispersion term, so can put a state that dispersion binds, as it does a large adsorbed molecule, far too high. Short launches in RPBE start each run, seed its spins, and print the charges of r²SCAN+rVV10's orbitals, which they then hold still. Their energies and forces, of which VASP can warn, aren't used. HSE06's exact exchange is on VASP's coarser grid (PRECFOCK = Fast), which by an estimate puts about 1% of such cases off by 0.02 to 0.05 eV, or over 10% of a small value.", "search": "Paths were searched with the potential PET-MAD (PET-MAD-S 1.6, learned from r²SCAN without spin), with D3(BJ) added. From 1 choice of reacting atoms it relaxed 80 poses with the bonds half made, tried to climb from 16 of them to saddles, and drove the bonds from 10 other starts, and found 10 paths, repeats included. 2 of the lowest paths were then tried in DFT. The record gives one that runs downhill from the gas if there is one, and otherwise the lowest, preferring those without side reactions. Each saddle has a negative curvature in DFT, and was followed down on both sides. A lower path, or another reaction altogether, may exist. Any barrier between the gas and the path's start wasn't searched for in DFT. Beside those counts, a second search from 36 new starts, with another learned potential, offered DFT one further path. The lowest product was also sought by a second search, from new starts.", "clusters": "A value “on a cluster” is the slab's in HSE06-D3(BJ), plus the named method's less HSE06-D3(BJ)'s on CH10F3Si4, which is cut from each structure around the reacting atoms, with H on its 8 cut bonds. A gas is its own cluster. Those runs are PySCF's, all-electron and scalar-relativistic (X2C), with density fitting and no counterpoise correction. The functionals are in x2c-TZVPPall with added diffuse functions, and the VV10 and rVV10 terms are evaluated on densities that were converged without them. CCSD(T) is on restricted Hartree–Fock orbitals in x2c-TZVPPall, with a frozen core, and without the empty natural orbitals that MP2 and HSE06 hardly fill. MP2 adds those orbitals and the step to x2c-QZVPPall with diffuse functions, without extrapolating. Whatever the cluster leaves out, such as most of a molecule's binding by dispersion, stays the hybrid's. As a test of the cut, the change from r²SCAN+rVV10 to HSE06-D3(BJ) in the reaction energy differs by 0.06 eV between cluster and slab, or 5% of that value. In six steps of deposition, ωB97M-V's values on a cluster lay a mean 0.07 eV (6%) from its values on the whole slab in our DFT code, mostly binding more, and 0.19 eV (25%) for one adsorption.", "zero_point_terms": "They are harmonic, from the vibrations of 10 atoms at and around the reacting bonds, with all the others held. DFT's are from central differences of 0.03 Å, which soften the turning of an X–H, so that a free H₂'s or HF's reads up to about 200i cm⁻¹. "}, "known_errors": ["For five abstractions of H from silanes and germane by H or Br atoms in the gas, whose measured activation energies are 0.03 to 0.22 eV, r²SCAN+rVV10 and HSE06-D3(BJ) gave no barrier, and CCSD(T) on r²SCAN+rVV10's paths was 67% too low, so all missed our mark. These checks, and any counts of repeated searches, are from calculations in our DFT code, another code. The quickest 26 of 28 steps that were searched afresh in both codes had the same sort of outcome, though in one a search found only a part of the path. Their r²SCAN+rVV10 barriers and other energies differed by a mean 0.018 eV (under 2%), and by at most 0.05 eV but for two reaction energies (0.13 and 0.28 eV), whose searches probably found different products. The other 2 weren't compared.", "In a random 44 steps with a whole barrier, a harder search from another seed moved that by a mean 0.04 eV (3%), and lowered no highest saddle by over 0.05 eV, but in two it found only a barrier 0.3 or 0.5 eV (5 or 48%) higher. Of eight with a partial or stray path, it lowered one by 1.05 eV (75% of those barriers' mean). Of 11 with no barrier, it gave a saddle in one. ", "Energies are electronic ones, extrapolated to no smearing, with no zero-point, thermal or entropy terms and no spin–orbit coupling. They hold for this slab and coverage, and the slab's size wasn't varied for this case."], "doubts": ["Semilocal DFT spreads an unpaired electron too widely, which usually lowers a radical's barriers, and can remove them.", "This is the flat monohydride, whereas a wafer that was last cleaned in HF is rougher and richer in H."], "reacting_bonds": {"mechanism_searched": "The radical takes H from Si, and leaves with it.", "site_and_mechanism": "directly", "bonds_to_form": ["C81–H73"], "bonds_to_break": ["Si49–H73"]}, "outcome": "One saddle was found on the path. The step's largest rise is from the path's end to the products apart.", "values": [{"quantity": "barrier", "definition": "The energy of the saddle less that of intermediate 1.", "eV": {"r²SCAN+rVV10": 0.04, "CCSD(T) on a cluster": 0.15, "HSE06-D3(BJ)": 0.06, "rev-vdW-DF2": -0.03, "RPBE": 0.03, "ωB97M-V on a cluster": 0.12}, "agreement": "The slab's 3 methods with dispersion lie on both sides of zero, and span 0.09 eV.", "zero_point_term_to_add_eV": {"r²SCAN+rVV10": -0.05}}, {"quantity": "saddle's energy from the gas", "definition": "The energy of the saddle less that of the reactants apart. It's negative where the saddle lies below the gas's level.", "eV": {"r²SCAN+rVV10": -0.12, "CCSD(T) on a cluster": 0.03, "HSE06-D3(BJ)": -0.08, "rev-vdW-DF2": -0.18, "RPBE": 0.18, "ωB97M-V on a cluster": -0.01}, "agreement": "The slab's 3 methods with dispersion agree on the sign, and span 0.10 eV, or 83% of r²SCAN+rVV10's value. RPBE, without dispersion, has the opposite sign to r²SCAN+rVV10.", "zero_point_term_to_add_eV": {"r²SCAN+rVV10": -0.05}}, {"quantity": "reverse barrier", "definition": "The energy of the saddle less that of the path's end.", "eV": {"r²SCAN+rVV10": 1.21, "CCSD(T) on a cluster": 1.47, "HSE06-D3(BJ)": 1.34, "rev-vdW-DF2": 1.2, "RPBE": 1.19, "ωB97M-V on a cluster": 1.4}, "agreement": "The slab's 3 methods with dispersion span 0.14 eV, or 12% of r²SCAN+rVV10's value.", "zero_point_term_to_add_eV": {"r²SCAN+rVV10": -0.2}}, {"quantity": "largest rise", "definition": "Each method's own largest rise from one state to a later one, between the reactants and the products, among the states that it calculated. In r²SCAN+rVV10 it's from the path's end to the products apart.", "eV": {"r²SCAN+rVV10": 0.21, "CCSD(T) on a cluster": 0.16, "HSE06-D3(BJ)": 0.17, "rev-vdW-DF2": 0.18, "RPBE": 0.18, "ωB97M-V on a cluster": 0.15}, "agreement": "The slab's 3 methods with dispersion span 0.04 eV, or 19% of r²SCAN+rVV10's value.", "zero_point_term_to_add_eV": {"r²SCAN+rVV10": -0.02}}, {"quantity": "adsorption energy", "definition": "The energy of intermediate 1 less that of the reactants apart. It's negative where the gas binds, before it reacts. Only places near the reacting sites were searched.", "eV": {"r²SCAN+rVV10": -0.17, "CCSD(T) on a cluster": -0.13, "HSE06-D3(BJ)": -0.14, "rev-vdW-DF2": -0.15, "RPBE": 0.16, "ωB97M-V on a cluster": -0.14}, "agreement": "The slab's 3 methods with dispersion agree on the sign, and span 0.03 eV, or 18% of r²SCAN+rVV10's value. RPBE, without dispersion, has the opposite sign to r²SCAN+rVV10.", "zero_point_term_to_add_eV": {"r²SCAN+rVV10": 0.01}}, {"quantity": "reaction energy", "definition": "The energy of the products apart less that of the reactants apart. It's negative where the step releases energy. The surface after was relaxed from this path's end, and may not be in its lowest form.", "eV": {"r²SCAN+rVV10": -1.13, "CCSD(T) on a cluster": -1.29, "HSE06-D3(BJ)": -1.25, "rev-vdW-DF2": -1.21, "RPBE": -1.18, "ωB97M-V on a cluster": -1.25}, "agreement": "The slab's 3 methods with dispersion agree on the sign, and span 0.12 eV, or 11% of r²SCAN+rVV10's value. RPBE, without dispersion, has the same sign as r²SCAN+rVV10.", "zero_point_term_to_add_eV": {"r²SCAN+rVV10": 0.14}}, {"quantity": "reaction energy before anything leaves", "definition": "The energy of the path's end less that of the reactants apart.", "eV": {"r²SCAN+rVV10": -1.34, "CCSD(T) on a cluster": -1.44, "HSE06-D3(BJ)": -1.41, "rev-vdW-DF2": -1.38, "RPBE": -1.01, "ωB97M-V on a cluster": -1.41}, "agreement": "The slab's 3 methods with dispersion agree on the sign, and span 0.07 eV, or 5% of r²SCAN+rVV10's value. RPBE, without dispersion, has the same sign as r²SCAN+rVV10.", "zero_point_term_to_add_eV": {"r²SCAN+rVV10": 0.15}}, {"quantity": "desorption energy of what leaves", "definition": "The energy of the products apart less that of the path's end. It includes the surface's relaxation afterwards, and no barrier to it was searched for.", "eV": {"r²SCAN+rVV10": 0.21, "CCSD(T) on a cluster": 0.16, "HSE06-D3(BJ)": 0.17, "rev-vdW-DF2": 0.18, "RPBE": -0.17, "ωB97M-V on a cluster": 0.15}, "agreement": "The slab's 3 methods with dispersion agree on the sign, and span 0.04 eV, or 19% of r²SCAN+rVV10's value. RPBE, without dispersion, has the opposite sign to r²SCAN+rVV10.", "zero_point_term_to_add_eV": {"r²SCAN+rVV10": -0.02}}], "rate_constants": {"about": "log₁₀ of rates in s⁻¹ over one saddle at one site, by harmonic transition-state theory. Each takes its method's energies, and r²SCAN+rVV10's quantum vibrations of the atoms that the zero-point terms cover, with those under 50 cm⁻¹ raised to that. The spread is that of the methods with dispersion. It isn't the whole error, since tunnelling, other paths, anharmonic motion and the other atoms' entropy are left out. None is given where a barrier is too low for the theory, or from a molecule that the method binds by under 3kT. They haven't been checked against measurements, and aren't rates of growth or etching.", "tables": [{"of": "From the gas over the saddle. It's for a free site and an ideal gas at 1 Torr, and holds while adsorbed molecules mostly desorb again. None is given where they would mostly fill the site.", "rates": [{"celsius": 25, "log10_per_second": {"r²SCAN+rVV10": 4.5, "CCSD(T) on a cluster": 2.0, "HSE06-D3(BJ)": 3.7, "rev-vdW-DF2": null, "RPBE": -0.6, "ωB97M-V on a cluster": 2.6}}, {"celsius": 250, "log10_per_second": {"r²SCAN+rVV10": 3.8, "CCSD(T) on a cluster": 2.3, "HSE06-D3(BJ)": 3.3, "rev-vdW-DF2": 4.3, "RPBE": 0.8, "ωB97M-V on a cluster": 2.7}, "spread_in_decades": 2.0}, {"celsius": 600, "log10_per_second": {"r²SCAN+rVV10": 3.6, "CCSD(T) on a cluster": 2.7, "HSE06-D3(BJ)": 3.3, "rev-vdW-DF2": 3.9, "RPBE": 1.8, "ωB97M-V on a cluster": 2.9}, "spread_in_decades": 1.2}]}, {"of": "From intermediate 1 over the saddle. The molecule can desorb instead, so this doesn't rank gases by how readily they react. Another stretch of the step rises by more than this barrier, so the whole step can be slower.", "rates": [{"celsius": 25, "log10_per_second": {"r²SCAN+rVV10": null, "CCSD(T) on a cluster": 10.5, "HSE06-D3(BJ)": null, "rev-vdW-DF2": null, "RPBE": null, "ωB97M-V on a cluster": 11.0}}]}, {"of": "Backwards from the path's end over the saddle. The molecule can desorb instead, so this doesn't rank gases by how readily they react.", "rates": [{"celsius": 25, "log10_per_second": {"r²SCAN+rVV10": -4.6, "CCSD(T) on a cluster": -8.9, "HSE06-D3(BJ)": -6.7, "rev-vdW-DF2": -4.4, "RPBE": null, "ωB97M-V on a cluster": -7.7}, "spread_in_decades": 4.5}, {"celsius": 250, "log10_per_second": {"r²SCAN+rVV10": 2.9, "CCSD(T) on a cluster": 0.5, "HSE06-D3(BJ)": 1.7, "rev-vdW-DF2": 3.1, "RPBE": null, "ωB97M-V on a cluster": 1.2}, "spread_in_decades": 2.6}]}]}, "notes": ["Where two minima follow each other on the path, the saddle between them wasn't located. They can differ in conformation or in bonding.", "A separate search over sites and conformers found no product of this equation alone that lies more than 0.05 eV below this path's.", "In the potential, 10 of the 10 paths that were found reached the product with no saddle."], "states": {"about": "All of these are r²SCAN+rVV10's, unless a key names another method. An atom's number is its place in the cell, and a bonded neighbour is any atom within about 1.3 times the sum of the covalent radii, which at a saddle can be a mere contact. Energies count from the surface before the step, with any arriving gas far away. An imaginary wavenumber is from DFT's curvature along a direction that the optimiser's model gave, so its size is roughly a lower limit. Stiff vibrations are the harmonic ones above 1300 cm⁻¹, of the atoms around the reacting bonds alone. An atom's moment is that within its Voronoi cell. A slab's gap and edges are those of the whole thin slab at its k-points, surface states and underside included, so they aren't the material's own. Those points omit Γ, so they can overstate even the slab's gap, and serve only to compare states. Where a molecule has no bound empty level, its LUMO is a state of its box. The dipole is the whole cell's, and is positive where its positive end is on top. Bader's charges are left out where their basins were doubtful, and on a slab with covalent bonds between like atoms, where their signs can mislead. Hirshfeld's are on another scale, and are usually several times smaller. ", "in_order": [{"state": "the surface before the step", "is": "a minimum", "lengths_Å": {"Si49–H73": 1.49}, "stiff_vibrations_per_cm": [2153, 2159], "bonded_neighbours_Å": {"Si49": "H73 1.49, Si41 2.35, Si48 2.36, Si52 2.41", "H73": "Si49 1.49"}, "hirshfeld_charges_e": {"Si49": 0.07, "H73": -0.07}, "gap_eV": {"r²SCAN+rVV10": 1.69, "HSE06-D3(BJ)": 2.12}, "band_edges_from_the_vacuum_eV": {"r²SCAN+rVV10": {"highest_filled": -5.25, "lowest_empty": -3.56}, "HSE06-D3(BJ)": {"highest_filled": -5.5, "lowest_empty": -3.38}}, "dipole_e_Å": 0.04}, {"state": "the arriving gas", "is": "a molecule of CF₃", "bonded_neighbours_Å": {"C81": "F82 1.32, F83 1.32, F84 1.32"}, "hirshfeld_charges_e": {"C81": 0.25}, "moments_muB": {"molecule": 1.0, "C81": 0.73}, "homo_lumo_gap_eV": {"r²SCAN+rVV10": 3.85, "HSE06-D3(BJ)": 4.78}}, {"state": "the path's start", "is": "a minimum", "energy_eV": -0.14, "lengths_Å": {"C81–H73": 2.73, "Si49–H73": 1.49}}, {"state": "intermediate 1", "is": "a minimum", "energy_eV": -0.17, "lengths_Å": {"C81–H73": 2.7, "Si49–H73": 1.5}, "stiff_vibrations_per_cm": [2123, 2155], "bonded_neighbours_Å": {"Si49": "H73 1.50, Si41 2.35, Si48 2.36, Si52 2.41", "H73": "Si49 1.50", "C81": "F82 1.32, F83 1.32, F84 1.33"}, "hirshfeld_charges_e": {"Si49": 0.06, "H73": -0.08, "C81": 0.27}, "moments_muB": {"cell": 1.0, "C81": 0.7}, "gap_eV": {"r²SCAN+rVV10": 1.69, "HSE06-D3(BJ)": 2.11}, "dipole_e_Å": 0.04}, {"state": "the saddle", "is": "a saddle", "energy_eV": -0.12, "lengths_Å": {"C81–H73": 1.88, "Si49–H73": 1.55}, "angles_deg": {"Si49–H73–C81": 150}, "stiff_vibrations_per_cm": [1561, 2158], "bonded_neighbours_Å": {"Si49": "H73 1.55, Si48 2.35, Si41 2.35, Si52 2.41", "H73": "Si49 1.55", "C81": "F82 1.32, F83 1.32, F84 1.33"}, "hirshfeld_charges_e": {"Si49": 0.06, "H73": -0.08, "C81": 0.26}, "moments_muB": {"cell": 1.0, "C81": 0.55}, "gap_eV": {"r²SCAN+rVV10": 1.62, "HSE06-D3(BJ)": 2.05}, "dipole_e_Å": -0.03}, {"state": "the path's end", "is": "a minimum", "energy_eV": -1.34, "lengths_Å": {"C81–H73": 1.09, "Si49–H73": 3.27}, "stiff_vibrations_per_cm": [1356, 1364, 2157, 3100], "bonded_neighbours_Å": {"Si49": "Si41 2.34, Si48 2.34, Si52 2.39", "H73": "C81 1.09", "C81": "H73 1.09, F83 1.34, F82 1.34, F84 1.35"}, "hirshfeld_charges_e": {"Si49": 0.01, "H73": 0.04, "C81": 0.24}, "moments_muB": {"cell": 1.0, "Si49": 0.62}, "gap_eV": {"r²SCAN+rVV10": 1.11, "HSE06-D3(BJ)": 1.46}, "dipole_e_Å": 0.0}, {"state": "the surface after the step", "is": "a minimum", "stiff_vibrations_per_cm": [2160], "bonded_neighbours_Å": {"Si49": "Si41 2.34, Si48 2.34, Si52 2.40"}, "hirshfeld_charges_e": {"Si49": 0.02}, "moments_muB": {"cell": 1.0, "Si49": 0.67}, "gap_eV": {"r²SCAN+rVV10": 1.13, "HSE06-D3(BJ)": 1.47}, "band_edges_from_the_vacuum_eV": {"r²SCAN+rVV10": {"highest_filled": -5.11, "lowest_empty": -3.98}, "HSE06-D3(BJ)": {"highest_filled": -5.3, "lowest_empty": -3.82}}, "dipole_e_Å": 0.03}, {"state": "the leaving gas", "is": "a molecule of CHF₃", "lengths_Å": {"C81–H73": 1.09}, "stiff_vibrations_per_cm": [1367, 1367, 3102], "bonded_neighbours_Å": {"H73": "C81 1.09", "C81": "H73 1.09, F83 1.34, F84 1.34, F82 1.34"}, "hirshfeld_charges_e": {"H73": 0.06, "C81": 0.25}, "homo_lumo_gap_eV": {"r²SCAN+rVV10": 9.8, "HSE06-D3(BJ)": 10.61}}]}, "structures": {"about": "Positions in Å of the reacting groups and the atoms that hold them, with the vacuum along +z. The minima and saddles are r²SCAN+rVV10's. The slab is periodic in its plane, so two bonded atoms may be printed a cell apart.", "the path's start": "Si41 4.16 6.72 13.71; Si48 1.43 4.00 13.72; Si49 3.23 4.93 14.93; Si52 4.93 3.23 14.94; H73 2.85 5.33 16.32; C81 2.41 3.64 18.43; F82 2.79 2.50 17.88; F83 3.44 4.27 18.97; F84 1.45 3.44 19.32", "the saddle": "Si41 4.15 6.73 13.72; Si48 1.43 3.99 13.70; Si49 3.22 4.92 14.90; Si52 4.93 3.22 14.94; H73 2.70 5.29 16.31; C81 1.27 5.49 17.51; F82 1.25 4.42 18.29; F83 1.32 6.60 18.23; F84 0.19 5.50 16.72", "the path's end": "Si41 4.15 6.73 13.72; Si48 1.42 4.00 13.72; Si49 3.25 4.91 14.87; Si52 4.94 3.21 14.93; H73 1.36 4.52 17.52; C81 0.50 5.19 17.63; F82 -0.45 4.62 18.37; F83 0.87 6.34 18.21; F84 -0.02 5.48 16.42"}, "run_times": ["search for the step's paths with the learned potential PET-MAD and D3(BJ) (84 atoms): 899 s on 16 vCPUs (AMD EPYC).", "starts for a second search with the learned potential PET-MAD and D3(BJ) (84 atoms): 211 s on 8 vCPUs (AMD EPYC).", "searches for saddles and their ends with a learned potential, and not DFT (84 atoms): 57 s on one shared H100.", "single points on a second search's paths with the learned potential PET-MAD and D3(BJ) (84 atoms): 62 s on 4 vCPUs (AMD EPYC).", "search for the lowest product with the learned potential PET-MAD and D3(BJ) (84 atoms): 74 s on 16 vCPUs (AMD EPYC).", "first guesses at the step's saddles with the learned potential PET-MAD and D3(BJ) (84 atoms): 171 s on 16 vCPUs (AMD EPYC).", "relaxations with a learned potential, and not DFT (79 atoms): 5 s on one shared H100.", "checks of the proposed structures with the learned potential PET-MAD and D3(BJ) (84 atoms): 45 s on 8 vCPUs (AMD EPYC).", "single points of a molecule or a capped cluster in HSE06-D3(BJ), ωB97M-V, r²SCAN+rVV10, in a triple-zeta basis, in PySCF, 7 runs (4 to 18 atoms): 27 to 293 s each on 8 vCPUs (AMD EPYC, Intel Xeon).", "CCSD(T) of a molecule or a capped cluster in a triple-zeta basis, with MP2 in a quadruple-zeta one, in PySCF, 3 runs (4 to 14 atoms): 24 to 70 s each on 8 vCPUs (AMD EPYC, Intel Xeon).", "CCSD(T) of a molecule or a capped cluster in a triple-zeta basis, with MP2 in a quadruple-zeta one, in PySCF, 4 runs (13 to 18 atoms): 137 to 2,774 s each on 16 vCPUs (AMD EPYC, Intel Xeon)."]}